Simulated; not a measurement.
{"step": "Ru(C6H6)(chd)* → Ru(chd)* + C6H6*", "abbreviations": {"chd": "1,3-cyclohexadiene, C6H8", "C6H6": "benzene, C6H6"}, "face": "RuAl(100)", "about": "Part of a network of reactions for the thermal atomic layer deposition of RuAl on itself. The slab was cut from the crystal at rev-vdW-DF2's lattice (a = 2.993 Å), and is 8.8 Å thick, with its lowest 57% of atoms held and Al outermost. In rev-vdW-DF2 it had the lowest surface energy of 8 endings of 5 low-index faces that aren't polar, each in its smallest cell, at chemical potentials midway between those of the film's equilibria with its two neighbouring solids. In rev-vdW-DF2's tests of this slab with Cl, CO and an adatom, a finer k-mesh than the energies' moved an energy of adsorption by up to 0.02 eV (0.9%), a wider cell (where the site was the same) by 0.02 eV (0.9%), and more held layers by 0.02 eV (1.2%), where the percentages are of those energies' mean size.", "method": "Plane-wave PAW DFT in our DFT code. rev-vdW-DF2 made the structures and vibrations, from starts that learned potentials proposed, and r²SCAN+rVV10, optB88-vdW and RPBE are single points on those structures. optB88-vdW is close kin to rev-vdW-DF2, so their agreement shows little, and RPBE has no dispersion, so it binds large fragments too weakly. A star marks what is adsorbed. Each fragment is alone in its cell on a clean face, where a film that grows is crowded and rough. Energies are electronic, with no zero-point energy unless they say so. The slab is Al72Ru54, with its lowest 72 atoms held, in a cell of 1.61 nm² by 30 Å, with a dipole correction. Its k-mesh is 2×2 shifted for structures and 3×3 for energies, which are extrapolated from a Gaussian smearing of 0.2 eV. Each energy had a search for lower electronic states. rev-vdW-DF2's also tested for a magnet, and the other methods have spin only where it found one. Wavenumbers are with the slab held still, so by the reduced mass the stretch of a bond to one of its atoms is too low, by up to about half where that atom is much the lighter. Reactants and products are each at their lowest found, and apart, from runs that aren't among those timed here. For a metal complex that any cycle doses, a whole silane, H2, O2, O3 and N2O, that is only among the forms in which it lands from the gas. Free molecules and solids were relaxed in rev-vdW-DF2 too, in cells and meshes of their own, and each method has one cutoff for them and the slab. Atoms count as bonded within 1.22 times the sum of their covalent radii plus 0.1 Å, and hollows of different stacking aren't told apart.", "search": "The learned potential PET-MAD began 64 scans, and refined the lowest. Another learned potential climbed from 32 copies of the lowest tops. DFT tried 4 of the lowest paths, and a lower one may exist. Moves between sites and conformers are taken to be faster than the step. One calculator jumped between all these structures, which is the likely cause of any warning on its trajectory's energy.", "known_errors": ["Against 15 barriers of small molecules on Ru, Rh, Ir and NiAl, derived from measurements (three are those of functionals that match molecular beams, one of them RPBE), the mean absolute error was 0.41 eV (46% of the mean size) in rev-vdW-DF2, 0.50 (55%) in r²SCAN+rVV10, 0.35 (39%) in optB88-vdW and 0.16 (18%) in RPBE. On average rev-vdW-DF2 put the 7 from the gas 0.56 eV (77%) too low, the 5 splittings on the surface 0.29 eV (31%) too low and the 3 recombinations 0.28 eV (22%) too high. In rev-vdW-DF2, 29 differences between them of over 0.2 eV (0.87 on average) were 58% off, and 86% had the right sign. So rev-vdW-DF2 missed our pass mark (0.2 eV and 25%, with differences under 50% off and 85% right in sign). RPBE met it. Trends between faces are barely tested. No measured case had a halogen, a precursor or a large ligand, or was on Mo or a silicide.", "In all 26 whole reactions that were checked against tabulated enthalpies (of metal halides, carbonyls and RuO₄), all four methods put the way from the gaseous precursor to the film too far uphill, by a mean 1.6 to 1.9 eV a molecule (47% to 57% of the mean size). Their spread doesn't show this error, and how it's shared among the steps is unknown.", "A random 162 steps were searched again on PET-MAD alone, about three times as hard and from another seed. In rev-vdW-DF2 its top was over 0.1 eV lower (about 14% of a typical barrier) in 24, and that much higher in 11. Only 10 of the lower ones were converged saddles that lead to the products, and those were at most 0.5 eV lower.", "As a test of the program alone, VASP made r²SCAN+rVV10 single points on the same structures for 1099 steps of smaller fragments without spin. Its barriers differed from our DFT code's by a mean 0.004 eV (0.6% of their mean size), and by at most 0.03."], "outcome": "On the lowest proposed path DFT couldn't converge this step's saddle, so the barrier is only an estimate, which may be too high or too low. The top is no stationary point: DFT relaxed it with its reacting coordinates held where PET-MAD's path was highest, and with springs on any other bond within the adsorbate that was about to part. Its distances from the slab were held too, as a first relaxation slid away from that point or was otherwise unsound. ", "reaction_energy_eV": {"rev-vdW-DF2": -2.46, "r²SCAN+rVV10": -2.21, "optB88-vdW": -2.53, "RPBE": -1.84, "range": "0.69 eV, 31% of their mean size (0.32 eV without RPBE)", "signs": "agree"}, "in_rev-vdW-DF2": {"apart": {"Ru(C6H6)(chd)*": "no bond to the slab", "Ru(chd)*": "Ru to 4 Al and 1 Ru", "C6H6*": "C to 1 Al (×2)"}, "at_the_top": {"bonds_to_the_slab_Å": {"C16–Al(s)": [2.5], "C18–Al(s)": [2.5], "C20–Al(s)": [2.08], "C22–Al(s)": [2.39], "C26–Al(s)": [2.15]}, "own_bonds_Å": {"Ru1–C2": 2.08, "Ru1–C4": 2.08, "C2–C4": 1.44, "Ru1–C6": 2.06, "C4–C6": 1.44, "C6–C8": 1.53, "C8–C11": 1.55, "Ru1–C14": 2.08, "C2–C14": 1.44, "C11–C14": 1.52, "Ru1–C18": 2.4, "C16–C18": 1.39, "C18–C20": 1.48, "C20–C22": 1.5, "C22–C24": 1.38, "C16–C26": 1.47, "C24–C26": 1.45}, "bader_charge_e": -1.6, "bader_charges_e": {"Ru1": 0.4, "C2": -0.11, "C4": -0.11, "C6": -0.08, "C8": 0.05, "C11": 0.05, "C14": -0.07, "C16": -0.19, "C18": -0.29, "C20": -0.5, "C22": -0.28, "C24": -0.09, "C26": -0.44}, "work_function_eV": {"clean": 3.39, "with_it": 3.65}, "largest_move_of_a_slab_atom_Å": 0.18, "wavenumbers_cm-1": "36i 18 29 38 45 60 66 108 118 135 236 245 258 298 378 432 448 452 468 493 537 570 576 582 601 709 722 744 775 786 794 812 820 827 840 857 859 894 900 909 940 981 982 986 1001 1030 1035 1080 1109 1113 1141 1154 1219 1225 1260 1287 1296 1300 1337 1364 1369 1393 1405 1430 1443 1456 1516 2724 2783 2897 2911 2947 2967 2998 3004 3006 3049 3055 3061 3066 3068"}}, "notes": ["Ru(C6H6)(chd)* is taken as it lands from the gas, with no full bond from its Ru to the slab. A form with one may be much lower, and may be the one in which it lands on another face.", "Whatever has over nine atoms other than H is in a wider cell than the rest. Each energy is taken against its own cell's clean slab.", "In RPBE the reactant lies above the free molecule at this structure, so that method's rates here mean little."], "run_times": ["a search for a fragment's poses with the learned potential PET-MAD (153 atoms): 1,210 s on 16 vCPUs (AMD EPYC).", "a search for a step's saddles with the learned potential PET-MAD (153 atoms): 7,087 s on 16 vCPUs (AMD EPYC).", "rev-vdW-DF2 search for a saddle and its ends in our DFT code, with the learned potential PET-MAD choosing the steps (153 atoms): 9,246 s on 16 vCPUs (AMD EPYC).", "rev-vdW-DF2 relaxation of a slab in our DFT code (126 atoms): 84 s on 16 vCPUs (AMD EPYC).", "rev-vdW-DF2 single point on a slab in our DFT code, with a search for lower electronic states, 3 runs (126 to 153 atoms): 59 to 556 s each on 16 vCPUs (AMD EPYC).", "r²SCAN+rVV10 single point on a slab in our DFT code, with a search for lower electronic states, 2 runs (126 to 153 atoms): 273 to 434 s each on 16 vCPUs (AMD EPYC).", "optB88-vdW single point on a slab in our DFT code, with a search for lower electronic states, 2 runs (126 to 153 atoms): 100 to 153 s each on 16 vCPUs (AMD EPYC).", "RPBE single point on a slab in our DFT code, with a search for lower electronic states, 2 runs (126 to 153 atoms): 68 to 107 s each on 16 vCPUs (AMD EPYC).", "searches for saddles and their ends with a learned potential, and not DFT (153 atoms): 17 s on one shared H100.", "rev-vdW-DF2 relaxation of a held top in our DFT code, with the learned potential PET-MAD choosing the steps (153 atoms): 261 s on 16 vCPUs (AMD EPYC).", "rev-vdW-DF2 force constants of an adsorbate by finite differences in our DFT code, 5 runs (153 atoms): 1,165 to 1,776 s each on 16 vCPUs (AMD EPYC)."]}